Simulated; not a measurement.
{"formula": "Na2ZnO2", "space_group": "P2_1/c", "property": "lattice thermal conductivity", "of": {"temperature_K": 300}, "method": {"name": "the phonons' Boltzmann equation with three-phonon, four-phonon and isotope scattering, and wave-like tunnelling between branches, on forces from r²SCAN", "program": "The DFT code, phono3py 4.13 and FourPhonon 1.3, with our own scripts for the force constants", "known_error": "In our test of r²SCAN near 300 K on 44 crystals that are bonded in three dimensions, it lay typically 13% above single crystals' measured values and 50% above polycrystals', and one in ten was off by a factor of 2."}, "notes": ["The crystal is taken as perfectly ordered, and any mixing of its elements on one kind of site, as in a solid solution, would usually lower the conductivity, and greatly if their masses differ widely.", "The conductivity is a mean over directions, for the perfect lattice as it is at 0 K, whether or not that survives to this temperature.", "The force constants were fitted to the forces in 70 randomly displaced supercells, with Born charges found by perturbation theory with r²SCAN.", "The strongest bonds set the cubic forces' share, which says little of a loosely held atom.", "The carriers' medians are weighted by the heat that each mode carries, and that of the free path needn't be the product of the other two. These medians follow whichever modes still carry the heat, so more scattering can raise them.", "Branches are counted from the lowest at each wavevector.", "The phonons' mesh has 315 wavevectors, and a listed mode's share of the heat is that of all its equivalent wavevectors together. The modes nearest Γ also stand for the longer waves that the mesh misses, so their shares, and those of the lowest frequencies, depend on the mesh.", "Tunnelling between branches is in the conductivity, and is left out of the shares of the heat and of the medians.", "An element's sites are numbered in the order in which the structure lists them.", "Wavevectors q are in the reciprocal axes of the conventional cell.", "The remaining notes are on the crystal's structure and ground state.", "The gap of an oxide of Zn, Cd, In or tetravalent Sn in r²SCAN is often half the real one."], "caution": "The crystal's structure or ground state is in some doubt; see the notes after the results.", "values": {"conductivity_W_per_m_K": 2.9, "conductivity_by_axis_W_per_m_K": {"a": 2.7, "b": 3.3, "c": 2.7}, "principal_conductivities_W_per_m_K": [2.6, 2.8, 3.3], "isotopically_pure_conductivity_W_per_m_K": 2.9, "conductivity_in_100_nm_grains_W_per_m_K": 2.4, "conductivity_by_axis_within_one_100_nm_grain_W_per_m_K": {"a": 2.2, "b": 2.7, "c": 2.3}, "frequency_below_which_heat_is_carried_in_100_nm_grains_cm-1": {"50%": 66, "90%": 215}, "percent_of_heat_by_the_lowest_three_branches_in_100_nm_grains": 63, "lattice_thermal_diffusivity_mm2_per_s": 1.1, "isochoric_heat_capacity_MJ_per_m3_K": 2.75, "heat_carriers": {"median_free_path_nm": 17, "median_speed_km_per_s": 2.7, "median_lifetime_ps": 5.5, "percent_of_heat_capacity_that_carries_half_the_heat": 0.74}, "frequency_below_which_heat_is_carried_cm-1": {"50%": 58, "90%": 201}, "percent_of_heat_by_frequency_cm-1": {"0 to 25": 7, "25 to 50": 33, "50 to 75": 26, "75 to 100": 9, "100 to 125": 4, "125 to 150": 3, "150 to 175": 3, "175 to 200": 4, "200 to 225": 4, "225 to 250": 2, "over 250": 4}, "percent_of_heat_by_branch": {"1": 23, "2": 27, "3": 21, "4": 3, "5": 2, "6": 1, "7 to 60": 23}, "modes_that_carry_the_most_heat": [{"branch": 3, "at": "q = (0, 1/7, 0)", "equivalent_wavevectors": 2, "frequency_cm-1": 47, "speed_km_per_s": 5.8, "lifetime_ps": 14, "percent_of_heat": 4.1}, {"branch": 2, "at": "q = (1/5, 1/7, 0)", "equivalent_wavevectors": 4, "frequency_cm-1": 36, "speed_km_per_s": 3.0, "lifetime_ps": 21, "percent_of_heat": 2.8}, {"branch": 3, "at": "q = (1/5, 0, 0)", "equivalent_wavevectors": 2, "frequency_cm-1": 43, "speed_km_per_s": 4.8, "lifetime_ps": 12, "percent_of_heat": 2.7}, {"branch": 3, "at": "q = (0, 1/7, 1/9)", "equivalent_wavevectors": 4, "frequency_cm-1": 59, "speed_km_per_s": 5.5, "lifetime_ps": 6.2, "percent_of_heat": 2.5}, {"branch": 2, "at": "q = (0, 0, 1/9)", "equivalent_wavevectors": 2, "frequency_cm-1": 20, "speed_km_per_s": 3.0, "lifetime_ps": 43, "percent_of_heat": 2.5}, {"branch": 3, "at": "q = (0, 0, 1/9)", "equivalent_wavevectors": 2, "frequency_cm-1": 35, "speed_km_per_s": 5.1, "lifetime_ps": 12, "percent_of_heat": 2.0}, {"branch": 1, "at": "q = (0, 0, 1/9)", "equivalent_wavevectors": 2, "frequency_cm-1": 19, "speed_km_per_s": 2.8, "lifetime_ps": 40, "percent_of_heat": 2.0}, {"branch": 2, "at": "q = (1/5, 1/7, −1/9)", "equivalent_wavevectors": 4, "frequency_cm-1": 40, "speed_km_per_s": 2.9, "lifetime_ps": 18, "percent_of_heat": 1.9}], "heat_capacity_weighted_anharmonic_linewidth_percent_of_frequency": 4.0, "cubic_forces_at_classical_thermal_displacements_percent_of_harmonic": 25, "four_phonon_percent_of_heat_carrying_phonons_scattering": 11, "tunnelling_percent_of_conductivity": 20}, "structure": {"cell": {"a": 7.701, "b": 5.951, "c": 5.67, "beta": 95.09}, "sites": [["Na", "4e", 0.0271, 0.2422, 0.0082], ["Na", "4e", 0.3256, 0.6472, 0.9333], ["Zn", "4e", 0.3647, 0.108, 0.8566], ["O", "4e", 0.1489, 0.5345, 0.2529], ["O", "4e", 0.4395, 0.1208, 0.2017]], "relaxed_in": "r²SCAN", "starting_structure": "a calculated one from the Materials Project"}, "ground_state": {"method": "r²SCAN", "program": "dft", "energy_above_hull_meV_per_atom": 0, "magnetic_order": "none"}, "notes_on_the_results": {"notes": ["The direction of the lowest principal value lies 36° from the normal to b and c.", "The conductivity would be 10% higher without four-phonon scattering, and unchanged in the relaxation-time approximation.", "Our own correction for the longest sound waves, which phono3py's mesh samples poorly, gives 13% of the conductivity.", "The grains' walls are taken to scatter every phonon. The conductivity in grains includes 0.59 W/(m K) of tunnelling, which was calculated again with the walls' scattering added to the modes' widths. The values by axis within one grain include tunnelling.", "Tunnelling isn't calculated again for the mean values without four-phonon scattering and with one isotope of each element, but is held at 0.59 W/(m K).", "By the fitted force constants, the lowest optical mode at Γ is 93 cm⁻¹, with 49% of its kinetic energy on Zn and 42% on Na (36% on Na2); and the lowest mode of the waves that double the cell, at q = (1/2, 0, 0), is 51 cm⁻¹, moving the atoms mostly along c, with 61% of its kinetic energy on Zn, 24% on Na (23% on Na2) and 15% on O (13% on O2). A mode can be low because its atoms are heavy, so these shares needn't show which atom is held most loosely.", "A separate calculation of its harmonic spectrum, by frozen waves, found no imaginary mode at its own wavevectors.", "The remaining notes are on the crystal's structure and ground state.", "Learned potentials relaxed some other structures of this formula and put them higher, and DFT didn't calculate them, so one may still be lower."]}, "run_times": {"this_property": ["Drawing of randomly displaced supercells: 2 s on 4 vCPUs (Intel Xeon).", "r²SCAN single point, 68 runs: from 7 s (80 atoms, 4 k-points) to 41 s (100 atoms, 2×2×2 k-mesh) on 16 vCPUs, summing to 15 min.", "r²SCAN single point, 6 runs: from 21 s (60 atoms, 4 k-points) to 29 s (80 atoms, 3 k-points) on 4 vCPUs (Intel Xeon), summing to 2.6 min.", "r²SCAN DFPT permittivity and Born charges with their ground state (20 atoms, 60 k-points, further k-points of its own for the field's response): 31 s on 16 vCPUs (AMD EPYC).", "phono3py and FourPhonon, phonon Boltzmann transport with three-phonon scattering and randomly sampled four-phonon processes, after a fit of force constants to given forces (20 atoms, 315 three-phonon q-points): 6.5 min on 16 vCPUs (AMD EPYC).", "Together these used 6.2 vCPU-hours."]}}